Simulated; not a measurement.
{"formula": "VMoAl", "space_group": "Cmcm", "property": "plasma frequency and Fermi velocity", "method": {"name": "r²SCAN", "program": "The DFT code and BoltzTraP2 26.3.1", "known_error": "In our tests on 28 metals, its plasma frequencies missed the measured ones by 13% in the median and were mostly too high, most of all in the magnets Fe and FeSn, at 1.7 and 2.6 times the measured."}, "notes": ["BoltzTraP2 interpolated the bands from 396 irreducible k-points. The sums over the Fermi surface are at 300 K, without spin–orbit coupling. The plasma frequency is Drude's, unscreened. All electrons are taken to have one mean free path λ, which isn't calculated. Correlations that make electrons heavier are left out."], "values": {"plasma_frequency_eV": 4.63, "rms_fermi_velocity_1e5_m_per_s": 5.29, "resistivity_times_mean_free_path_1e-16_ohm_m2": 12.6, "lowest_plasma_frequency_eV": 3.73, "highest_plasma_frequency_eV": 5.84, "resistivity_times_mean_free_path_along_best_axis_1e-16_ohm_m2": 8.37, "resistivity_times_mean_free_path_along_worst_axis_1e-16_ohm_m2": 18.2}, "structure": {"cell": {"a": 4.298, "b": 9.35, "c": 4.331}, "sites": [["V", "4c", 0, 0.2492, 0.25], ["Mo", "4c", 0, 0.5944, 0.25], ["Al", "4c", 0, 0.9132, 0.25]], "relaxed_in": "r²SCAN", "starting_structure": "a calculated one from the Alexandria database"}, "ground_state": {"method": "r²SCAN", "program": "dft", "energy_above_hull_meV_per_atom": 56, "magnetic_order": "none"}, "notes_on_the_results": {"notes": ["The plasma frequency is 5.84 eV along a, 4.04 along b and 3.73 along c, with a root mean square of 4.63. On their own k-mesh, these sums have 0.42 states per eV and atom at the Fermi level.", "The resistivity times λ is 8.37 × 10⁻¹⁶ Ω m² along a, 15.5 along b and 18.2 along c, with a harmonic mean of 12.6."]}, "run_times": {"this_property": ["r²SCAN single point with band energies, 2 runs (6 atoms, 640 k-points): 11 s (bands at 150 k-points) and 13 s (bands at 320 k-points) on 4 vCPUs.", "r²SCAN single point with band energies (6 atoms, 640 k-points, bands at 396 k-points): 7 s on 16 vCPUs (Intel Xeon).", "BoltzTraP2, band interpolation and Boltzmann transport, 2 runs (6 atoms, 4 bands): 4 s (150 irreducible k-points) and 4 s (396 irreducible k-points) on 4 vCPUs (AMD EPYC).", "Together these used 4.0 vCPU-minutes."]}}